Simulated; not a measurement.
{"formula": "K5AuO2Te", "space_group": "P4/mmm", "property": "refractive index and optical absorption", "method": {"name": "r²SCAN+rVV10 by independent particles, moved to HSE06's gap, without excitons, local fields, phonons or spin–orbit coupling", "program": "dft", "known_error": "In our tests on 54 crystals with direct gaps over 1.2 eV, it missed the refractive index measured below the gap by 3% on average, while Abbe numbers were about a quarter too high, and absorption near the edge was often only half the measured."}, "notes": ["If p, d or f levels of Au and Te form a band edge, spin–orbit coupling mixes them, which can brighten a weak or forbidden transition, though not one that parity forbids, and can shrink the spread between polarisations.", "The onsets share the error of HSE06's gap. In our tests on 150 semiconductors to which it gave 1 to 4 eV, HSE06 missed the measured gap by 0.3 eV on average, and was up to about 1 eV too narrow in ionic ones.", "The remaining notes are on the crystal's structure and ground state.", "In our tests on compounds of Rh, Ir, Pd, Pt or Au with oxygen or a halogen, the gap in r²SCAN+rVV10 was typically 30 to 50% narrower than HSE06's, which may itself be too wide.", "With spin–orbit coupling a gap in r²SCAN+rVV10 is usually too narrow, so it needn't be nearer the real one than the gap without."], "caution": "Some of these results are doubtful; see the notes after them.", "structure": {"cell": {"a": 5.337, "c": 9.182}, "sites": [["K", "1a", 0, 0, 0], ["K", "4i", 0, 0.5, 0.2611], ["Au", "1b", 0, 0, 0.5], ["O", "2g", 0, 0, 0.2823], ["Te", "1c", 0.5, 0.5, 0]], "relaxed_in": "r²SCAN+rVV10", "starting_structure": "a calculated one from the Open Quantum Materials Database"}, "values": {"refractive_index_at_long_wavelengths": 1.81, "electronic_permittivity": 3.29, "refractive_index_at_589_nm": 1.88, "refractive_index_at_589_nm_by_polarisation": {"across c": 1.83, "along c": 1.99}, "birefringence_at_long_wavelengths": 0.124, "birefringence_at_589_nm": 0.164, "abbe_number": null, "onset_of_direct_absorption_at_1_per_μm_eV": 2.99, "onset_above_band_gap_eV": 0.55, "onset_of_direct_absorption_at_10_per_μm_eV": 4.03, "direct_absorption_at_589_nm_per_μm": 0, "efficiency_of_an_ideal_solar_cell_0.5_μm_thick_by_direct_absorption_percent": 3.8}, "ground_state": {"method": "r²SCAN+rVV10", "program": "dft", "energy_above_hull_meV_per_atom": 0, "magnetic_order": "none"}, "notes_on_the_results": {"notes": ["Every transition is moved up by 1.10 eV, which makes the least direct gap 2.60 eV, as in HSE06. The band gap in HSE06 is 2.43 eV, and without phonons nothing is absorbed between the two.", "The transition across r²SCAN+rVV10's least direct gap, at X, is forbidden or nearly so: its Kane energy 2|p|²/m is under 0.01 eV. The first transition at that point whose mean Kane energy is 1 eV or more lies 2.53 eV higher.", "Direct absorption that is under 1 per μm, but can still matter in a thick piece, begins at the least direct gap of 2.60 eV.", "Some polarisation reaches 1 per μm at 2.94 eV, and at 3.31 eV all of them do, a spread of 0.37 eV. By axis, it is first reached at 3.31 eV across c and 2.94 eV along c.", "Up to 10 eV, the mean ε₂, smoothed by 0.1 eV, has peaks of 1.4 at 4.2 eV and 5.1 at 7.0 eV.", "The mean index rises by 0.0618 from 656 to 486 nm, for an Abbe number of 14.3, which doesn't count, since the crystal absorbs at or near those wavelengths.", "Sunlight (AM1.5G) offers 7.1 mA/cm² above the band gap of 2.43 eV, of which a film 500 nm thick on a mirror, with no reflection at its front, absorbs 2.0 by direct transitions. With only the radiative loss of a perfect absorber with that gap, a film's efficiency would be 3.8%.", "Spin–orbit coupling, which is left out, narrows the least direct gap by 0.08 eV, and may move the onsets by as much."]}, "run_times": {"this_property": ["HSE06 single point with band energies (9 atoms, 75 k-points, bands at 5 k-points): 13 s on 16 vCPUs (AMD EPYC).", "r²SCAN+rVV10 single point with independent-particle optics (9 atoms, 64 k-points, 93 bands, k·p interpolation between the k-points): 75 s on 4 vCPUs (Intel Xeon).", "r²SCAN+rVV10 single point with independent-particle optics (9 atoms, 64 k-points, 1 k-point for the optics, 18 empty bands): 37 s on 4 vCPUs (Intel Xeon).", "Together these used 11 vCPU-minutes."]}}